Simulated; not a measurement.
{"formula": "La3Cu2Sn2", "space_group": "Immm", "property": "orbital make-up of the electronic states", "method": {"name": "r²SCAN, with Löwdin's projections of the states", "program": "our DFT code", "known_error": "In our tests on 61 crystals, our DFT code and VASP agreed within 0.05 eV on a centre and 1 point on a share nine times in ten, but another choice of orbitals often changes a share by 10 to 60% of itself, and typically moves a centre by 0.1 eV, or by 0.3 for an early metal's d and 0.7 for a metal's p."}, "notes": ["Our DFT code projects the states on free atoms' orbitals, made orthogonal by Löwdin's method, and our own script averages over energy, so counts and shares are approximate.", "A shell's centre is the mean energy of the middle 80% of its filled states, over all its element's atoms, and its marks are the means around their 10% and 90% points. Its count includes its share of the bonds, so a formally empty shell has one too.", "Energies are from the Fermi level, and states are counted down to −12 eV, or −17 for La 5d, Sn 5s and Sn 5p. A shell may have gaps between its marks, so its centre is a mean and needn't be a level. Weight in a distant band can pull a mark far out, and the centre too.", "Densities of states are of both spins, and are converged to about 5%, except beside narrow peaks and in dips. Those at the Fermi level are averaged over about 0.1 eV, so beside a steep edge they take in its tail.", "The rest of the states lies in shells that aren't named, such as most elements' outer s, or in no orbital, as between the atoms. Most metals' empty p shells aren't projected on, so their neighbours' counts and shares take in part of that weight.", "The d shell of La is wide enough to take in part of the neighbours' states, so its weight in the filled states and at the Fermi level can be too high.", "The f shell of La is empty in the free atom, so its count is mixed in from other states, and its weight in the filled states and at the Fermi level depends much on the projection.", "These states are calculated without spin–orbit coupling, which would split Sn 5p."], "caution": "The crystal's structure or ground state is in some doubt; see the notes after the results.", "structure": {"cell": {"a": 4.463, "b": 4.538, "c": 19.081}, "sites": [["La", "2a", 0, 0, 0], ["La", "4j", 0.5, 0, 0.3185], ["Cu", "4i", 0, 0, 0.4371], ["Sn", "4j", 0.5, 0, 0.1379]], "relaxed_in": "r²SCAN", "starting_structure": "a calculated one from the Alexandria database"}, "values": {"filled_shells": {"La 5d": {"electrons_per_atom": 2.1, "centre_eV": -1.69, "lower_mark_eV": -5.4, "upper_mark_eV": -0.2}, "La 4f": {"electrons_per_atom": 0.1, "centre_eV": -1.27, "lower_mark_eV": -3.8, "upper_mark_eV": -0.2}, "Cu 3d": {"electrons_per_atom": 9.7, "centre_eV": -2.95, "lower_mark_eV": -3.4, "upper_mark_eV": -2.2}, "Sn 5s": {"electrons_per_atom": 1.4, "centre_eV": -7.23, "lower_mark_eV": -7.7, "upper_mark_eV": -4.6}, "Sn 5p": {"electrons_per_atom": 3.1, "centre_eV": -1.74, "lower_mark_eV": -3.6, "upper_mark_eV": -0.5}}, "states_at_the_fermi_level_per_eV_per_atom": 0.57, "mean_states_per_eV_per_atom_in_ranges_from_the_fermi_level": {"−1.5 to 0 eV": 0.8, "−0.3 to 0 eV": 0.67, "0 to 0.3 eV": 0.69, "0 to 1.5 eV": 0.73}, "shares_at_the_fermi_level_percent": {"La 5d": 62, "Sn 5p": 12, "La 4f": 5, "Cu 3d": 3, "Sn 5s": 1, "the rest": 16}, "states_at_the_fermi_level_per_eV_per_atom_of_its_element": {"La 5d": 0.83, "La 4f": 0.068, "Cu 3d": 0.068, "Sn 5s": 0.013, "Sn 5p": 0.25}}, "ground_state": {"method": "r²SCAN", "program": "our DFT code", "energy_above_hull_meV_per_atom": 58, "magnetic_order": "ferromagnetic", "kind_of_order_is_decided_in_this_method": false}, "notes_on_the_results": {"notes": ["Within 1.5 eV of the Fermi level the density of states, per eV and atom and averaged over about 0.1 eV, is highest (1.01) at −0.55 eV. Within 1.5 eV of the Fermi level it is lowest (0.53) at +1.20 eV.", "The remaining notes are on the crystal's structure and ground state.", "DFT often gives a metal weak moments that the real one lacks, so this one's may not be real."]}, "run_times": {"this_property": ["Our DFT code, r²SCAN single point with density of states (7 atoms, 8×8×8 k-mesh, 15×15×15 k-mesh for the density of states, spin-polarised): 90 s on 16 vCPUs (AMD EPYC)."]}}